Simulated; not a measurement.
{"material": "amorphous SiO₂/largely crystalline HfO₂ with an oxide layer of 75% Ge and 25% Pm", "family": "dipole layers between amorphous silica and largely crystalline hafnia", "design": {"dopant": "Ge", "codopant": "Pm", "share": 25}, "added_cations_1e14_per_cm2": {"Ge": 5.44, "Pm": 1.81}, "method": "Learned potentials made this structure. NEP89 quenched the two films, and PET-MAD relaxed them, and then, with every mass set to 25 u, melted the middle of the stack at 5000 K, held it at 3200 K for 4.5 ps, cooled it to 1400 K in 9 ps and then to 100 K, and relaxed it. r²SCAN in our DFT code at 500 eV (PAW, Γ point, dipole correction) then relaxed it for up to 12 steps, towards 0.12 eV/Å. Atoms tagged 0 stayed where the potentials put them, and those tagged 2 moved as one body. The undoped stacks' and crystalline oxides' values were calculated beforehand in our DFT code, with the same PAW files. A threshold shift is the vacuum step of a blank, which is the same stack with a layer of HfO₂, less this stack's. The learned potential is poor for open 4f shells, so it melted La in place of Pm, and only the DFT relaxation tells the two apart. There Pm is trivalent, with its 4f electrons held in the core, so their levels are left out of the gap.", "check_against_measurements": "This method missed its check: for six elements, differences between mean shifts were 0.32 V off, where 0.25 was allowed and predicting no change gives 0.44. That supports a large change's direction, and not its size. The other quantities are unchecked. No measured shift was compared for Ge. No measured shift was compared for Pm.", "limits": "There is no silicon channel, gate metal or fixed charge, and the layer was put at the interface by hand. The potentials have no explicit long-range electrostatics. PET-MAD's energies favour large dipoles more than r²SCAN's do, so it probably exaggerates differences between layers. The slab's free faces can set its gap. The melt's height is fixed by an assumed volume for each oxide, which the added thickness mostly repeats.", "note": "This is one small glass. Its step scatters from glass to glass by 0.6 to 1.2 V, depending on the layer, so only the mean of many is a prediction. A state's shares are as our DFT code divides it among the atoms, and another division would give other shares.", "caution": "Some of these results are doubtful; see the notes after them.", "zero_of_the_shifts": "The blank only adds HfO₂ to HfO₂, which should shift nothing, yet its vacuum step lies 0.26 ± 0.05 V from that of the stack with no layer, for an unknown cause. So the zero of these shifts is unsure by about that much, and those from the blank were mostly more negative than the measured ones. This layer's mean shift is negative from the blank and positive from the stack with no layer, so the calculation doesn't show which way it moves a threshold.", "threshold_shift_of_all_cells_V": {"mean": -0.128, "standard_error": 0.075, "cells": 126, "mean_from_the_stack_with_no_layer": 0.147}, "r2SCAN": {"vacuum_step_hafnia_less_silica_eV": -0.593, "slab_gap_eV": 3.682, "highest_filled_state_shares": {"O": 0.96, "Si": 0.01, "Hf": 0.01, "Ge": 0.01, "Pm": 0.01}, "lowest_empty_state_shares": {"O": 0.6, "Si": 0.03, "Hf": 0.13, "Ge": 0.22, "Pm": 0.02}, "threshold_shift_V": -1.03, "largest_force_left_eV_per_angstrom": 0.095, "dopants": {"Ge": {"effective_coordination_number": 4.37, "oxygen_bond_angstrom": 1.799, "share_of_its_oxygens_on_Si": 0.09, "share_of_its_oxygens_on_Hf": 0.78}, "Pm": {"effective_coordination_number": 5.29, "oxygen_bond_angstrom": 2.387, "share_of_its_oxygens_on_Si": 0.27, "share_of_its_oxygens_on_Hf": 0.55}}, "Si_O_Si_bridges": 46, "oxygens_on_one_Si": 4, "O_O_bonds": 0}, "structure_from_the_learned_potentials": {"cell_angstrom": [10.5, 10.5, 29.0], "elements": "O Si O Si O O O Si Si Si Si O O O O O O O Si O O O O O O O O Si Si O O O Si Si Si Si O O O O O Si O Si Si O O Si O O O Si Si Si O O Si O O O O O O O O O O Si Si O O Si O O O O Hf O Hf O Hf O O O O O O O Hf O O O O Hf O Hf Hf Hf Hf Hf O O O O O O O O Hf Hf O O O O O O O O Hf Hf O O Hf O Hf O O Hf O Hf O Hf O O Hf O Hf O Hf Hf O Hf O O O O O O Ge Ge Ge O Ge O Ge O Pm O O O O O Pm Ge O O O", "tags": "11100011011101111000110011011101001011001111000111100000000100000100000112211211111112122112122122112222121111211122211212222222211211212212112211111111111111111111111", "positions_angstrom": [[8.756, 5.181, 14.842], [3.256, 2.293, 12.057], [6.92, 2.724, 9.908], [8.991, 2.382, 6.303], [5.299, 9.043, 7.202], [9.316, 6.219, 5.217], [2.269, 1.111, 12.734], [8.731, 0.57, 11.541], [4.609, 7.704, 7.785], [1.968, 4.842, 11.18], [5.588, 3.539, 13.447], [1.759, 0.108, 10.352], [9.418, 9.768, 7.565], [10.263, 1.042, 11.958], [7.116, 5.347, 9.754], [2.676, 6.315, 11.107], [4.311, 5.171, 9.537], [3.86, 3.095, 8.091], [1.38, 1.75, 6.662], [6.755, 5.609, 5.21], [2.733, 3.811, 12.151], [4.459, 7.717, 9.411], [10.026, 8.776, 5.216], [5.055, 3.831, 5.951], [6.049, 4.033, 11.974], [8.65, 0.85, 9.935], [8.08, 2.36, 7.657], [4.184, 6.512, 10.464], [9.652, 5.464, 11.3], [0.529, 4.895, 11.859], [10.437, 7.407, 7.415], [7.556, 1.036, 12.476], [5.292, 5.45, 5.883], [2.692, 6.386, 6.234], [2.719, 0.98, 9.378], [8.342, 5.941, 8.843], [5.195, 6.657, 11.704], [9.698, 5.62, 9.677], [0.071, 2.704, 6.576], [8.96, 0.892, 5.599], [1.918, 4.226, 9.674], [1.154, 0.212, 11.85], [9.549, 6.978, 11.916], [10.001, 8.461, 11.452], [9.948, 10.167, 6.067], [8.339, 5.241, 7.402], [8.464, 3.611, 5.384], [7.555, 1.548, 8.964], [8.727, 9.414, 11.812], [0.78, 9.159, 12.228], [4.484, 2.348, 13.104], [4.161, 2.634, 6.569], [5.199, 0.071, 7.717], [8.218, 5.172, 5.783], [0.951, 0.298, 6.064], [2.693, 2.35, 5.897], [10.4, 7.28, 5.784], [2.547, 5.174, 7.327], [3.906, 0.121, 8.696], [10.307, 8.573, 9.856], [8.208, 7.57, 8.684], [5.4, 6.366, 7.25], [3.919, 6.022, 5.2], [6.625, 0.3, 8.425], [1.715, 1.569, 8.226], [3.466, 1.941, 10.497], [4.995, 1.237, 6.591], [9.597, 8.398, 8.415], [3.162, 4.442, 8.655], [3.12, 7.67, 7.128], [1.366, 6.71, 5.383], [7.133, 4.072, 10.788], [6.631, 5.98, 16.529], [1.783, 9.74, 23.796], [1.784, 6.242, 23.8], [2.638, 9.948, 19.629], [3.85, 4.64, 19.616], [1.781, 2.739, 23.796], [6.541, 6.47, 18.584], [0.146, 6.188, 20.183], [3.945, 1.104, 19.605], [2.85, 6.329, 19.606], [2.977, 4.312, 17.651], [5.491, 2.702, 20.162], [3.844, 7.813, 13.866], [4.188, 4.492, 21.786], [7.947, 1.029, 15.304], [9.437, 4.497, 21.785], [2.933, 7.99, 23.372], [5.339, 9.872, 19.997], [8.144, 5.889, 19.584], [9.441, 7.99, 21.787], [6.625, 7.191, 13.982], [2.93, 0.99, 23.369], [6.708, 0.992, 21.983], [1.598, 2.816, 17.725], [0.347, 9.74, 22.266], [5.598, 6.241, 22.271], [3.741, 8.062, 19.547], [9.51, 7.77, 19.587], [9.434, 0.996, 21.784], [1.463, 4.492, 21.982], [9.474, 9.744, 23.734], [9.472, 2.744, 23.736], [8.254, 2.885, 19.766], [9.476, 6.242, 23.742], [3.799, 6.396, 16.139], [0.896, 7.311, 15.381], [3.05, 1.171, 15.286], [9.614, 4.477, 19.598], [6.712, 4.493, 21.98], [8.62, 8.014, 15.484], [7.638, 0.582, 19.107], [10.322, 3.795, 17.781], [4.184, 0.991, 21.786], [7.035, 6.241, 23.799], [4.225, 9.742, 23.744], [1.435, 2.403, 15.772], [2.727, 7.972, 15.598], [8.179, 0.992, 23.368], [10.247, 9.65, 20.105], [4.225, 6.239, 23.74], [8.184, 7.991, 23.37], [1.468, 7.991, 21.98], [2.93, 4.489, 23.37], [7.031, 2.744, 23.797], [6.715, 7.99, 21.982], [5.594, 2.743, 22.27], [7.034, 9.74, 23.797], [9.574, 1.085, 19.725], [4.86, 4.942, 14.076], [5.596, 9.74, 22.271], [0.182, 2.774, 20.215], [5.335, 1.405, 18.153], [0.345, 2.742, 22.267], [0.582, 1.028, 18.364], [8.182, 4.492, 23.37], [1.459, 0.991, 21.98], [6.091, 1.5, 16.161], [0.347, 6.242, 22.27], [2.626, 8.523, 17.641], [4.615, 4.694, 16.43], [4.19, 7.997, 21.789], [4.221, 2.741, 23.738], [4.341, 2.73, 15.928], [2.85, 2.758, 19.605], [5.402, 4.725, 18.292], [4.983, 0.386, 14.871], [1.665, 10.048, 17.986], [10.151, 7.868, 16.439], [6.48, 9.627, 18.549], [8.53, 4.34, 11.62], [7.715, 6.472, 15.229], [2.288, 9.904, 15.256], [6.795, 2.273, 18.952], [7.264, 2.858, 17.31], [7.1, 9.861, 14.104], [2.866, 0.88, 17.443], [6.589, 3.107, 14.599], [5.275, 8.075, 18.25], [9.723, 6.853, 17.767], [0.078, 9.329, 17.348], [9.037, 3.076, 15.613], [5.013, 6.64, 13.456], [7.648, 8.344, 18.989], [6.506, 10.024, 16.867], [5.324, 6.312, 20.192]]}, "structure_after_r2SCAN": {"cell_angstrom": [10.5, 10.5, 29.0], "elements": "O Si O Si O O O Si Si Si Si O O O O O O O Si O O O O O O O O Si Si O O O Si Si Si Si O O O O O Si O Si Si O O Si O O O Si Si Si O O Si O O O O O O O O O O Si Si O O Si O O O O Hf O Hf O Hf O O O O O O O Hf O O O O Hf O Hf Hf Hf Hf Hf O O O O O O O O Hf Hf O O O O O O O O Hf Hf O O Hf O Hf O O Hf O Hf O Hf O O Hf O Hf O Hf Hf O Hf O O O O O O Ge Ge Ge O Ge O Ge O Pm O O O O O Pm Ge O O O", "tags": "11100011011101111000110011011101001011001111000111100000000100000100000112211211111112122112122122112222121111211122211212222222211211212212112211111111111111111111111", "positions_angstrom": [[8.813, 5.241, 14.512], [3.237, 2.318, 12.009], [6.924, 2.7, 9.874], [8.991, 2.382, 6.303], [5.299, 9.043, 7.202], [9.316, 6.219, 5.217], [2.272, 1.126, 12.682], [8.736, 0.559, 11.506], [4.609, 7.704, 7.785], [1.963, 4.87, 11.162], [5.606, 3.537, 13.355], [1.77, 0.089, 10.335], [9.418, 9.768, 7.565], [10.27, 1.029, 11.919], [7.105, 5.329, 9.71], [2.695, 6.325, 11.078], [4.319, 5.175, 9.504], [3.86, 3.095, 8.091], [1.38, 1.75, 6.662], [6.755, 5.609, 5.21], [2.718, 3.828, 12.129], [4.463, 7.728, 9.401], [10.026, 8.776, 5.216], [5.055, 3.831, 5.951], [5.991, 3.986, 11.858], [8.683, 0.836, 9.899], [8.08, 2.36, 7.657], [4.205, 6.507, 10.442], [9.628, 5.46, 11.299], [0.525, 4.921, 11.833], [10.437, 7.407, 7.415], [7.535, 1.01, 12.404], [5.292, 5.45, 5.883], [2.692, 6.386, 6.234], [2.716, 0.974, 9.37], [8.342, 5.941, 8.843], [5.279, 6.585, 11.619], [9.692, 5.611, 9.673], [0.071, 2.704, 6.576], [8.96, 0.892, 5.599], [1.916, 4.229, 9.665], [1.157, 0.195, 11.827], [9.516, 6.977, 11.892], [10.003, 8.451, 11.446], [9.948, 10.167, 6.067], [8.339, 5.241, 7.402], [8.464, 3.611, 5.384], [7.569, 1.53, 8.953], [8.734, 9.409, 11.797], [0.786, 9.145, 12.215], [4.447, 2.362, 13.08], [4.161, 2.634, 6.569], [5.199, 0.071, 7.717], [8.218, 5.172, 5.783], [0.951, 0.298, 6.064], [2.693, 2.35, 5.897], [10.4, 7.28, 5.784], [2.547, 5.174, 7.327], [3.906, 0.121, 8.696], [10.315, 8.566, 9.848], [8.208, 7.57, 8.684], [5.4, 6.366, 7.25], [3.919, 6.022, 5.2], [6.625, 0.3, 8.425], [1.715, 1.569, 8.226], [3.454, 1.964, 10.46], [4.995, 1.237, 6.591], [9.597, 8.398, 8.415], [3.162, 4.442, 8.655], [3.12, 7.67, 7.128], [1.366, 6.71, 5.383], [7.126, 4.055, 10.734], [6.854, 6.052, 16.338], [1.778, 9.76, 23.536], [1.779, 6.262, 23.54], [2.659, 9.988, 19.38], [3.86, 4.698, 19.375], [1.776, 2.76, 23.536], [6.528, 6.53, 18.305], [0.128, 6.174, 19.925], [3.96, 1.115, 19.333], [2.85, 6.364, 19.356], [2.9, 4.427, 17.343], [5.504, 2.734, 19.893], [3.773, 7.768, 13.564], [4.183, 4.513, 21.527], [8.092, 1.115, 15.171], [9.433, 4.518, 21.526], [2.929, 8.011, 23.112], [5.356, 9.894, 19.771], [8.185, 5.892, 19.186], [9.436, 8.01, 21.527], [6.625, 7.291, 13.861], [2.926, 1.011, 23.109], [6.704, 1.013, 21.723], [1.611, 2.836, 17.436], [0.343, 9.76, 22.007], [5.594, 6.262, 22.011], [3.733, 8.108, 19.297], [9.474, 7.762, 19.365], [9.43, 1.017, 21.524], [1.458, 4.513, 21.722], [9.469, 9.764, 23.475], [9.467, 2.765, 23.476], [8.283, 2.874, 19.585], [9.471, 6.262, 23.482], [4.08, 6.563, 15.886], [0.983, 7.299, 15.102], [3.203, 1.215, 15.014], [9.618, 4.468, 19.354], [6.708, 4.514, 21.721], [8.747, 8.109, 15.131], [7.683, 0.586, 18.872], [10.291, 3.772, 17.491], [4.179, 1.012, 21.526], [7.03, 6.262, 23.54], [4.22, 9.763, 23.484], [1.588, 2.433, 15.5], [2.798, 7.988, 15.365], [8.175, 1.013, 23.108], [10.251, 9.648, 19.781], [4.22, 6.26, 23.48], [8.179, 8.011, 23.111], [1.463, 8.012, 21.72], [2.926, 4.51, 23.11], [7.027, 2.764, 23.538], [6.71, 8.011, 21.722], [5.59, 2.763, 22.01], [7.029, 9.761, 23.537], [9.611, 1.096, 19.468], [4.884, 4.934, 13.961], [5.591, 9.761, 22.011], [0.219, 2.797, 19.952], [5.436, 1.292, 17.935], [0.34, 2.763, 22.007], [0.645, 1.063, 18.14], [8.177, 4.513, 23.11], [1.454, 1.012, 21.72], [6.224, 1.497, 15.968], [0.342, 6.263, 22.011], [2.574, 8.517, 17.427], [4.524, 4.716, 16.214], [4.185, 8.018, 21.529], [4.217, 2.762, 23.479], [4.467, 2.709, 15.783], [2.906, 2.798, 19.264], [5.373, 4.782, 18.004], [5.196, 0.409, 14.634], [1.704, 10.103, 17.682], [10.286, 8.082, 16.08], [6.492, 9.666, 18.3], [8.512, 4.317, 11.582], [7.833, 6.547, 14.982], [2.6, 9.902, 14.952], [6.836, 2.273, 18.754], [7.302, 2.927, 17.141], [7.237, 9.868, 14.066], [2.937, 0.893, 17.187], [6.69, 3.129, 14.43], [5.257, 8.146, 17.992], [9.933, 7.219, 17.519], [0.27, 9.674, 16.621], [8.964, 3.204, 15.494], [5.038, 6.656, 13.366], [7.615, 8.353, 18.79], [6.668, 9.984, 16.592], [5.33, 6.312, 19.935]]}, "notes_on_the_results": {"known_limit": "Where our DFT code holds a lanthanide's 4f shell in the core, it uses pslibrary's PAW files with an added f projector. That projector was set by agreement with VASP, so a repeat in VASP isn't wholly independent. "}, "run_times": ["melt and quench of 2 cells with the learned potential PET-MAD, 64 runs (167 atoms): 2,065 to 4,726 s each on 4 vCPUs (AMD EPYC, Intel Xeon).", "r²SCAN relaxation in our DFT code, 127 runs (167 atoms): 105 to 1,175 s each on 16 vCPUs (AMD EPYC, Intel Xeon).", "HSE06 single point in our DFT code, 4 runs (167 atoms): 451 to 855 s each on 16 vCPUs (AMD EPYC)."]}